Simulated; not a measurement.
{"formula": "MnCl2·4H2O", "space_group": "P2_1/c", "property": "electric field gradients and quadrupole couplings", "method": {"name": "r²SCAN+U+rVV10 (U = 1.7 eV on Mn)", "program": "dft", "known_error": "In our tests on 74 crystals, none a known magnet or with a U, 83 quadrupole couplings lay typically 10% from the measured ones, but small ones can be far off, and in four salts with nearly degenerate d orbitals Fe's Mössbauer splittings were mostly 1.6 to 3 times too large."}, "notes": ["The gradients are for atoms at rest. Vzz is the tensor's principal value of largest size. A coupling is the size of eQVzz/h, for the isotope's tabulated quadrupole moment Q (Stone, IAEA, INDC(NDS)-0833, 2021). A site's number counts its element's sites in the structure's order.", "The gradients are those of the magnetic state, whose order, uneven filling of the orbitals or slight distortion can give a site a gradient or an asymmetry that the structure's symmetry forbids. Where it makes a site's atoms differ, the largest is given. An NQR line leaves out the hyperfine field of that order, which would split it.", "Our tests had no ²H. Where water or a CH₃, NH₃ or NH₄ group turns, a measured coupling is an average, and can be far smaller.", "The remaining notes are on the crystal's structure and ground state.", "In our tests on oxides of divalent Mn or Ni, the gap in r²SCAN with a U was mostly too narrow, by up to 1.8 eV.", "r²SCAN+U+rVV10 can choose the wrong magnetic order, or give one to a crystal that really has none."], "caution": "Some of these results are doubtful; see the notes after them.", "structure": {"cell": {"a": 6.049, "b": 9.28, "c": 11.684, "beta": 110.83}, "sites": [["Mn", "4e", 0.2494, 0.1683, 0.2375], ["O", "4e", 0.044, 0.6155, 0.1965], ["O", "4e", 0.1687, 0.5339, 0.6374], ["O", "4e", 0.4808, 0.729, 0.3395], ["O", "4e", 0.5023, 0.5291, 0.1292], ["H", "4e", 0.0141, 0.6493, 0.1126], ["H", "4e", 0.068, 0.512, 0.1913], ["H", "4e", 0.0118, 0.5736, 0.5965], ["H", "4e", 0.2785, 0.5801, 0.6049], ["H", "4e", 0.321, 0.6925, 0.2938], ["H", "4e", 0.3682, 0.5562, 0.0575], ["H", "4e", 0.4811, 0.1957, 0.0758], ["H", "4e", 0.5028, 0.0758, 0.6391], ["Cl", "4e", 0.0346, 0.6897, 0.9365], ["Cl", "4e", 0.3513, 0.1314, 0.8887]], "relaxed_in": "r²SCAN+U+rVV10 (U = 1.7 eV on Mn)", "starting_structure": "a measured one from the Crystallography Open Database"}, "values": {"sites": {"Mn": {"Vzz_1e21_V_per_m2": 0.61, "asymmetry": 0.05, "isotope": "55Mn", "quadrupole_coupling_size_MHz": 4.9, "highest_NQR_line_MHz": 1.47}, "O1": {"Vzz_1e21_V_per_m2": -12.8, "asymmetry": 0.79, "isotope": "17O", "quadrupole_coupling_size_MHz": 7.89, "highest_NQR_line_MHz": 2.16}, "O2": {"Vzz_1e21_V_per_m2": -15.3, "asymmetry": 0.7, "isotope": "17O", "quadrupole_coupling_size_MHz": 9.44, "highest_NQR_line_MHz": 2.63}, "O3": {"Vzz_1e21_V_per_m2": -12.3, "asymmetry": 0.81, "isotope": "17O", "quadrupole_coupling_size_MHz": 7.61, "highest_NQR_line_MHz": 2.08}, "O4": {"Vzz_1e21_V_per_m2": -15.2, "asymmetry": 0.68, "isotope": "17O", "quadrupole_coupling_size_MHz": 9.4, "highest_NQR_line_MHz": 2.62}, "H1": {"Vzz_1e21_V_per_m2": 3.42, "asymmetry": 0.11, "isotope": "2H", "quadrupole_coupling_size_MHz": 0.236, "highest_NQR_line_MHz": 0.184}, "H2": {"Vzz_1e21_V_per_m2": 3.74, "asymmetry": 0.1, "isotope": "2H", "quadrupole_coupling_size_MHz": 0.258, "highest_NQR_line_MHz": 0.2}, "H3": {"Vzz_1e21_V_per_m2": 3.92, "asymmetry": 0.12, "isotope": "2H", "quadrupole_coupling_size_MHz": 0.271, "highest_NQR_line_MHz": 0.211}, "H4": {"Vzz_1e21_V_per_m2": 3.8, "asymmetry": 0.12, "isotope": "2H", "quadrupole_coupling_size_MHz": 0.262, "highest_NQR_line_MHz": 0.205}, "H5": {"Vzz_1e21_V_per_m2": 3.31, "asymmetry": 0.12, "isotope": "2H", "quadrupole_coupling_size_MHz": 0.229, "highest_NQR_line_MHz": 0.179}, "H6": {"Vzz_1e21_V_per_m2": 3.98, "asymmetry": 0.12, "isotope": "2H", "quadrupole_coupling_size_MHz": 0.275, "highest_NQR_line_MHz": 0.214}, "H7": {"Vzz_1e21_V_per_m2": 3.46, "asymmetry": 0.1, "isotope": "2H", "quadrupole_coupling_size_MHz": 0.239, "highest_NQR_line_MHz": 0.185}, "H8": {"Vzz_1e21_V_per_m2": 3.45, "asymmetry": 0.14, "isotope": "2H", "quadrupole_coupling_size_MHz": 0.238, "highest_NQR_line_MHz": 0.187}, "Cl1": {"Vzz_1e21_V_per_m2": 5.34, "asymmetry": 0.43, "Vzz_axis": "at 43° to the line to its nearest atom, an H", "isotope": "35Cl", "quadrupole_coupling_size_MHz": 10.5, "highest_NQR_line_MHz": 5.44}, "Cl2": {"Vzz_1e21_V_per_m2": 3.5, "asymmetry": 0.59, "Vzz_axis": "at 51° to the line to its nearest atom, an H", "isotope": "35Cl", "quadrupole_coupling_size_MHz": 6.91, "highest_NQR_line_MHz": 3.65}}}, "ground_state": {"method": "r²SCAN+U+rVV10", "program": "dft", "energy_above_hull_meV_per_atom": 0, "magnetic_order": "antiferromagnetic", "kind_of_order_is_decided_in_this_method": false}, "notes_on_the_results": {"notes": ["By Löwdin's projections, Cl1's p orbital along the axis of Vzz holds 1.84 electrons, and the two across it 1.92 each on average; Cl2's p orbital along the axis of Vzz holds 1.86 electrons, and the two across it 1.90 each on average. These counts move charge from anions to cations, so they compare only between sites with like neighbours, and to about 0.03 electron. In our tests an imbalance of under 0.2 electron followed the gradient poorly.", "Where the asymmetry is near 1, Vzz's sign and axis say little.", "The remaining notes are on the crystal's structure and ground state.", "Its volume ends 6% smaller than in the measured structure from which it began. The calculation leaves out thermal and zero-point expansion.", "The magnetic order is undecided, since the lowest states are too close to rank with confidence.", "The gap depends on the order: in r²SCAN+U+rVV10 and on the same k-points, another state, with a net moment of 2.5 μB per formula unit, has a gap that is 0.19 eV narrower."]}, "run_times": {"this_property": ["r²SCAN+U+rVV10 single point with electric field gradients (60 atoms, 60 k-points, spin-polarised): 3.0 min on 16 vCPUs (Intel Xeon).", "r²SCAN+U+rVV10 single point (60 atoms, 60 k-points, spin-polarised): 2.1 min on 16 vCPUs (AMD EPYC).", "Together these used 83 vCPU-minutes."]}}